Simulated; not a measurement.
{"formula": "Cd4ZnSe5", "space_group": "R3m", "property": "point defect", "of": {"defect": "Al on Zn's site"}, "method": {"name": "r²SCAN+rVV10 supercell at one k-point, searched from several starting structures in PBEsol, corrected for its size, and set against HSE06's band edges", "program": "VASP 6.6.1, with our DFT code for the band edges and the permittivity, and pydefect 0.10.1 for the correction"}, "notes": ["Charges from +1 to −1 were calculated, in a supercell of 70 atoms whose images lie 11.2 Å apart. There, at one mean-value k-point, away from Γ, VASP relaxed eleven defect structures with PBEsol, and then, with r²SCAN+rVV10, the best at each charge that the defect held. A relaxation stops, often at its first step in the second functional, once it is predicted to gain under 4 meV more in the first or 8 meV in the second, and that gain is counted. One that runs out of steps may have up to 50 meV left. The size correction (after Kumagai and Oba) uses a static permittivity of 9.7 to 10.1 by axis.", "Only the nearest neighbours are listed, so longer bonds may be left out."], "caution": "Some of these results are doubtful; see the notes after them.", "structure": {"cell": {"a": 4.24, "c": 52.336}, "sites": [["Cd", "3a", 0, 0, 0], ["Cd", "3a", 0, 0, 0.1965], ["Cd", "3a", 0, 0, 0.4018], ["Cd", "3a", 0, 0, 0.5983], ["Zn", "3a", 0, 0, 0.7986], ["Se", "3a", 0, 0, 0.0503], ["Se", "3a", 0, 0, 0.2468], ["Se", "3a", 0, 0, 0.4523], ["Se", "3a", 0, 0, 0.6485], ["Se", "3a", 0, 0, 0.8452]], "relaxed_in": "r²SCAN+rVV10", "starting_structure": "a calculated one from the Alexandria database"}, "values": {"host_band_gap_eV": 1.57, "stable_charges": [1, 0], "transition_levels": [{"charges": "+1/0", "above_valence_band_eV": 1.55, "below_conduction_band_eV": 0.02, "kind": "shallow donor"}], "formation_energy_with_fermi_level_at_valence_band_top_eV": {"+1": -1.22, "0": 0.33}, "formation_energy_with_fermi_level_in_mid_gap_eV": -0.44, "growth_for_these_energies": {"favours_the_defect": "most", "chemical_potentials_from_elements_at_0_K_eV": {"Al": -0.44, "Zn": -0.2}, "in_equilibrium_with": ["the phases into which the crystal would decompose, in its place", "elemental Cd", "solid CdSe from the Materials Project", "solid ZnSe from the Materials Project", "solid CdAl₂Se₄ from the Materials Project"]}}, "ground_state": {"method": "r²SCAN+rVV10", "program": "our DFT code", "energy_above_hull_meV_per_atom": 18, "magnetic_order": "none"}, "notes_on_the_results": {"notes": ["Aligned by the mean electrostatic potential, HSE06's valence-band top lies 0.27 eV below r²SCAN+rVV10's, and its conduction-band bottom 0.26 eV above r²SCAN+rVV10's, whose gap is 1.04 eV with the supercell's settings. Unless it is said below, a deep level stays put while those edges move, so its depth changes by that edge's shift.", "The level (+1/0) is shallow: no deeper state of its electron was found by a search that began in PBEsol, and a hydrogen-like model with a calculated band mass of 0.11 free-electron masses binds it by roughly 0.016 eV.", "At a charge of +1, it has 4 Se at 2.40 to 2.49 Å, where Zn had 4 Se at 2.44 to 2.54 Å.", "These energies put the crystal 18 meV per atom above its competing phases of other formulas, which is within the functional's error, so it is taken as level with them, which narrows the chemical potentials' range or fixes them.", "At a charge of −1 the extra electrons spread widely from each of the search's usual starting structures that settled in PBEsol, whose conduction band lies too low. So four distorted starting structures were relaxed again at a k-point where that band lies 0.53 eV higher. The lowest structure that kept those electrons localised was relaxed in r²SCAN+rVV10 at the usual k-point, and kept them there too.", "With the Fermi level at the valence-band top, the formation energy is 3.64 eV at a charge of −1. By these runs that charge is never stable, and in a larger cell the defect may not keep it.", "With the Fermi level less than 1.22 eV above the valence-band top its energy is below zero, so it would form until it had pushed the Fermi level back.", "The remaining notes are on the crystal's structure and ground state.", "At its size, the gap in r²SCAN+rVV10 is typically 20 to 40% too narrow, by our tests, and can be under half the real one."], "on_the_method": {"known_error": "Twenty donors' levels were 0.15 eV from measured ones on average, but the seven deeper than 0.1 eV were 0.4 off and the worst 1.4; formation energies were 0.5 eV off for Schottky and Frenkel pairs, nearly all in halides, and a like calculation of neutral oxygen vacancies was 0.8 eV off."}}, "run_times": {"this_property": ["Our DFT code, r²SCAN single point, 2 runs (10 atoms): 15 s (49 k-points) and 31 s (169 k-points) on 4 vCPUs (AMD EPYC).", "Our DFT code, r²SCAN single point with band energies, 2 runs (10 atoms, 49 k-points): 15 s (bands at 3 k-points) and 25 s (bands at 28 k-points) on 4 vCPUs (AMD EPYC).", "Our DFT code, HSE06 single point (10 atoms, 64 k-points): 83 s on 16 vCPUs (Intel Xeon).", "Our DFT code, r²SCAN single point with band energies (10 atoms, 100 k-points, bands at 4 k-points): 15 s on 4 vCPUs (Intel Xeon 6975P-C).", "Our DFT code, r²SCAN DFPT Γ-point phonons, permittivity and Born charges with their ground state (10 atoms, 100 k-points, 200-point k-mesh for the density and further k-points of its own for the field's response): 6.9 min on 4 vCPUs (Intel Xeon Platinum 8488C).", "pydefect, finite-size charge corrections, 11 runs: 2 s each on 4 vCPUs (AMD EPYC), summing to 22 s.", "Its runs, timed or not, include those on the perfect crystal, and any on an element, but not those behind its hull of competing phases."]}}